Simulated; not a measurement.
{"formula": "PbCuF4", "space_group": "I4/mcm", "property": "band gap", "method": {"name": "HSE06, without phonons or spin–orbit coupling, but for the values that name the coupling", "program": "dft", "known_error": "In our tests on 44 magnetic insulators of 3d metals, HSE06 missed the measured gap, mostly an edge of absorption, by 0.7 eV on average, and was usually too wide."}, "notes": ["Whether the gap is direct is judged in the zone of the magnetic cell, which is twice as large as the crystal's primitive cell and folds its bands.", "Excitations within a partly filled d shell can absorb light far below this gap.", "That is with the moments along c, and is only an estimate, since a magnet's band edges may be other states in the two methods.", "The remaining notes are on the crystal's structure and ground state.", "r²SCAN can choose the wrong magnetic order, or give one to a crystal that really has none."], "structure": {"cell": {"a": 5.721, "c": 10.778}, "sites": [["Pb", "4a", 0, 0, 0.25], ["Cu", "4d", 0, 0.5, 0], ["F", "16l", 0.1681, 0.6681, 0.1218]], "relaxed_in": "r²SCAN", "starting_structure": "a calculated one, made by putting other elements into a structure from the Materials Project or the Crystallography Open Database and relaxing it with the learned potential PET-OMat"}, "values": {"band_gap_eV": 4.15, "gap_type": "indirect", "least_direct_gap_eV": 4.25, "band_gap_with_spin_orbit_eV": 4.1, "sizes_of_the_largest_moments_within_atomic_spheres_μB": {"Cu": 0.81}}, "ground_state": {"method": "r²SCAN", "program": "dft", "energy_above_hull_meV_per_atom": 2, "band_gap_eV": 1.94, "band_gap_with_spin_orbit_eV": 1.89, "magnetic_order": "antiferromagnetic"}, "notes_on_the_results": {"notes": ["The gap with spin–orbit coupling is HSE06's, less the 0.05 eV that the coupling takes from the gap in r²SCAN on this structure."]}, "run_times": {"this_property": ["HSE06 single point with band energies (24 atoms, 3×3×3 k-mesh, bands at 7 k-points, spin-polarised): 44 s on 16 vCPUs (AMD EPYC)."]}}